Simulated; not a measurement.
{"formula": "C13H11BrN2O3S", "space_group": "P2_1", "property": "orbital make-up of the electronic states", "method": {"name": "r²SCAN+rVV10, with Löwdin's projections of the states", "program": "our DFT code", "known_error": "In our tests on 61 crystals, our DFT code and VASP agreed within 0.05 eV on a centre and 1 point on a share nine times in ten, but another choice of orbitals often changes a share by 10 to 60% of itself, and typically moves a centre by 0.1 eV, or by 0.3 for an early metal's d and 0.7 for a metal's p."}, "notes": ["Our DFT code projects the states on free atoms' orbitals, made orthogonal by Löwdin's method, and our own script averages over energy, so counts and shares are approximate.", "A shell's centre is the mean energy of the middle 80% of its filled states, over all its element's atoms, and its marks are the means around their 10% and 90% points. Its count includes its share of the bonds, so a formally empty shell has one too.", "Energies are from the valence-band top, and states are counted down to −12 eV. A shell may have gaps between its marks, so its centre is a mean and needn't be a level. Weight in a distant band can pull a mark far out, and the centre too.", "The shares of the highest filled and the lowest empty state are means over any states that are degenerate with them. Those within 0.3 eV can differ, since a flatter band nearby can outweigh that state.", "The rest of the states lies in shells that aren't named, such as most elements' outer s, or in no orbital, as between the atoms.", "These states are calculated without spin–orbit coupling, which would split Br 4p.", "The remaining notes are on the crystal's structure and ground state.", "In a crystal of molecules, the gap in r²SCAN+rVV10 was typically 35 to 45% narrower than by G₀W₀ in our tests."], "caution": "Some of these results are doubtful; see the notes after them.", "values": {"filled_shells": {"C 2p": {"electrons_per_atom": 2.7, "centre_eV": -5.17, "lower_mark_eV": -9.8, "upper_mark_eV": -1.2}, "H 1s": {"electrons_per_atom": 0.6, "centre_eV": -6.56, "lower_mark_eV": -10.3, "upper_mark_eV": -3.4}, "O 2p": {"electrons_per_atom": 4.8, "centre_eV": -4.1, "lower_mark_eV": -8.1, "upper_mark_eV": -2.0}, "N 2p": {"electrons_per_atom": 3.8, "centre_eV": -4.81, "lower_mark_eV": -9.2, "upper_mark_eV": -1.4}, "S 3p": {"electrons_per_atom": 1.5, "centre_eV": -7.53, "lower_mark_eV": -9.7, "upper_mark_eV": -4.5}, "Br 4p": {"electrons_per_atom": 5.0, "centre_eV": -2.77, "lower_mark_eV": -5.8, "upper_mark_eV": -1.4}}, "shares_within_0.3_eV_of_the_valence_band_top_percent": {"C 2p": 65, "O 2p": 13, "N 2p": 11, "Br 4p": 9, "the rest": 1}, "shares_within_0.3_eV_of_the_conduction_band_bottom_percent": {"C 2p": 79, "N 2p": 14, "O 2p": 3, "S 3p": 1, "the rest": 3}, "shares_of_the_highest_filled_state_percent": {"C 2p": 66, "N 2p": 13, "O 2p": 12, "Br 4p": 7, "the rest": 1}, "shares_of_the_lowest_empty_state_percent": {"C 2p": 81, "N 2p": 12, "O 2p": 3, "the rest": 3}}, "structure": {"cell": {"a": 6.07, "b": 4.454, "c": 23.4, "beta": 93.93}, "sites": [["C", "2a", -0.0035, 0, 0.1686], ["C", "2a", 0.029, 0.9624, 0.7129], ["C", "2a", 0.0505, 0.2004, 0.3767], ["C", "2a", 0.0835, 0.2862, 0.7918], ["C", "2a", 0.077, 0.8348, 0.9112], ["C", "2a", 0.1167, 0.3889, 0.334], ["C", "2a", 0.1405, 0.437, 0.0938], ["C", "2a", 0.1499, 0.6207, 0.8744], ["C", "2a", 0.1622, 0.5821, 0.6278], ["C", "2a", 0.2188, 0.0988, 0.1734], ["C", "2a", 0.24, 0.8332, 0.7177], ["C", "2a", 0.2866, 0.3202, 0.1361], ["C", "2a", 0.3062, 0.6444, 0.6752], ["H", "2a", 0.1612, 0.1494, 0.4137], ["H", "2a", 0.1947, 0.6077, 0.0649], ["H", "2a", 0.2609, 0.2418, 0.7956], ["H", "2a", 0.2044, 0.6923, 0.4995], ["H", "2a", 0.2793, 0.4902, 0.3376], ["H", "2a", 0.3184, 0.5396, 0.8784], ["H", "2a", 0.2751, 0.8335, 0.2356], ["H", "2a", 0.3539, 0.8738, 0.7545], ["H", "2a", 0.4547, 0.4027, 0.1409], ["H", "2a", 0.4471, 0.7613, 0.5369], ["H", "2a", 0.4694, 0.5451, 0.6786], ["O", "2a", 0.0806, 0.2014, 0.544], ["O", "2a", 0.3627, 0.9846, 0.2133], ["O", "2a", 0.4562, 0.2153, 0.5939], ["N", "2a", 0.0484, 0.6639, 0.2472], ["N", "2a", 0.3372, 0.6009, 0.5225], ["S", "2a", 0.2611, 0.3707, 0.5713], ["Br", "2a", 0.2771, 1.0013, 0.9688]], "relaxed_in": "r²SCAN+rVV10", "starting_structure": "a measured one from the Crystallography Open Database"}, "ground_state": {"method": "r²SCAN+rVV10", "program": "our DFT code", "energy_above_hull_meV_per_atom": 279, "magnetic_order": "none"}, "notes_on_the_results": {"notes": ["What a shell has below the lowest energy that is counted, as in the 2s bands of N, O and F, is left out, so its count can be short. That limit may run through a band here, so the marks and centres of H 1s may depend on it."]}, "run_times": {"this_property": ["Our DFT code, r²SCAN+rVV10 single point with density of states (62 atoms, 72 k-points, 351-point k-mesh for the density of states): 3.5 min on 16 vCPUs (AMD EPYC)."]}}